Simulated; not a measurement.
{"formula": "YMn9Si4", "space_group": "I4/mcm", "property": "electric field gradients and quadrupole couplings", "method": {"name": "r²SCAN", "program": "dft", "known_error": "In our tests on 74 crystals, none a known magnet or with a U, 83 quadrupole couplings lay typically 10% from the measured ones, but small ones can be far off, and in four salts with nearly degenerate d orbitals Fe's Mössbauer splittings were mostly 1.6 to 3 times too large."}, "notes": ["The gradients are for atoms at rest. Vzz is the tensor's principal value of largest size. A coupling is the size of eQVzz/h, for the isotope's tabulated quadrupole moment Q (Stone, IAEA, INDC(NDS)-0833, 2021). A site's number counts its element's sites in the structure's order.", "The gradients are those of the magnetic state, whose order, uneven filling of the orbitals or slight distortion can give a site a gradient or an asymmetry that the structure's symmetry forbids. Where it makes a site's atoms differ, the largest is given. An NQR line leaves out the hyperfine field of that order, which would split it.", "The remaining notes are on the crystal's structure and ground state.", "r²SCAN can give a metal moments that are too large, or that the real one lacks, and can choose the wrong order.", "r²SCAN's large moments on Mn made several metals' volumes over 5% too large in our tests."], "caution": "Some of these results are doubtful; see the notes after them.", "structure": {"cell": {"a": 8.079, "c": 12.004}, "sites": [["Y", "4a", 0, 0, 0.25], ["Mn", "4d", 0, 0.5, 0], ["Mn", "16k", 0.0685, 0.1978, 0], ["Mn", "16l", 0.1289, 0.6289, 0.3187], ["Si", "16l", 0.1649, 0.6649, 0.1204]], "relaxed_in": "r²SCAN", "starting_structure": "a calculated one from the Alexandria database"}, "values": {"sites": {"Y": {"Vzz_1e21_V_per_m2": 1.54, "asymmetry": 0.0}, "Mn1": {"Vzz_1e21_V_per_m2": -1.77, "asymmetry": 0.89, "Vzz_axis": "at right angles to c", "isotope": "55Mn", "quadrupole_coupling_size_MHz": 14.1, "highest_NQR_line_MHz": 3.79}, "Mn2": {"Vzz_1e21_V_per_m2": -3.76, "asymmetry": 0.58, "Vzz_axis": "at right angles to c (towards a neighbouring Mn)", "isotope": "55Mn", "quadrupole_coupling_size_MHz": 30.0, "highest_NQR_line_MHz": 8.52}, "Mn3": {"Vzz_1e21_V_per_m2": -4.12, "asymmetry": 0.34, "Vzz_axis": "at 22° to its shortest bond (to Si)", "isotope": "55Mn", "quadrupole_coupling_size_MHz": 32.9, "highest_NQR_line_MHz": 9.66}, "Si": {"Vzz_1e21_V_per_m2": -2.33, "asymmetry": 0.79}}}, "ground_state": {"method": "r²SCAN", "program": "dft", "energy_above_hull_meV_per_atom": 61, "magnetic_order": "antiferromagnetic"}, "notes_on_the_results": {"notes": ["By Löwdin's projections, Mn1's d orbitals hold 6.10 electrons, and dxy + dx²−y² − (dxz + dyz)/2 − dz² is −0.08, with z along the axis of Vzz; Mn2's d orbitals hold 5.71 electrons, and dxy + dx²−y² − (dxz + dyz)/2 − dz² is −0.06, with z along the axis of Vzz; Mn3's d orbitals hold 5.83 electrons, and dxy + dx²−y² − (dxz + dyz)/2 − dz² is −0.06, with z along the axis of Vzz. These counts move charge from anions to cations, so they compare only between sites with like neighbours, and to about 0.03 electron. A positive imbalance makes Vzz more positive, but uneven p orbitals, which aren't counted, often outweigh it.", "At Y and Si, a coarser mesh of k-points may change the gradient by up to a quarter, or by 0.04 × 10²¹ V/m² where it is small.", "Where the asymmetry is near 1, Vzz's sign and axis say little."]}, "run_times": {"this_property": ["r²SCAN single point with electric field gradients, 2 runs (56 atoms, spin-polarised): 1.9 min (64 k-points) and 4.6 min (150 k-points) on 16 vCPUs (Intel Xeon).", "r²SCAN single point (56 atoms, 108 k-points, spin-polarised): 5.3 min on 16 vCPUs (Intel Xeon).", "Together these used 3.2 vCPU-hours."]}}